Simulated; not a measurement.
{"formula": "MgVPd2", "space_group": "P4/mmm", "property": "plasma frequency and Fermi velocity", "method": {"name": "r²SCAN", "program": "The DFT code and BoltzTraP2 26.3.1", "known_error": "In our tests on 28 metals, its plasma frequencies missed the measured ones by 13% in the median and were mostly too high, most of all in the magnets Fe and FeSn, at 1.7 and 2.6 times the measured."}, "notes": ["BoltzTraP2 interpolated the bands from 717 irreducible k-points. The sums over the Fermi surface are at 300 K, without spin–orbit coupling, averaged over magnetic domains. The plasma frequency is Drude's, unscreened. All electrons are taken to have one mean free path λ, which isn't calculated. Correlations that make electrons heavier are left out.", "These are the figures of the magnetic order that is given, and can change much with that order.", "The remaining notes are on the crystal's structure and ground state.", "r²SCAN can give a metal moments that are too large, or that the real one lacks, and can choose the wrong order."], "structure": {"cell": {"a": 2.87, "c": 7.357}, "sites": [["Mg", "1a", 0, 0, 0], ["V", "1b", 0, 0, 0.5], ["Pd", "2h", 0.5, 0.5, 0.2535]], "relaxed_in": "r²SCAN", "starting_structure": "a calculated one from the Alexandria database"}, "values": {"plasma_frequency_eV": 3.07, "rms_fermi_velocity_1e5_m_per_s": 3.38, "resistivity_times_mean_free_path_1e-16_ohm_m2": 18.7, "lowest_plasma_frequency_eV": 2.62, "highest_plasma_frequency_eV": 3.27, "resistivity_times_mean_free_path_along_best_axis_1e-16_ohm_m2": 16.5, "resistivity_times_mean_free_path_along_worst_axis_1e-16_ohm_m2": 25.2}, "ground_state": {"method": "r²SCAN", "program": "dft", "energy_above_hull_meV_per_atom": 48, "magnetic_order": "antiferromagnetic"}, "notes_on_the_results": {"notes": ["The plasma frequency is 3.27 eV in the ab plane and 2.62 along c, with a root mean square of 3.07. On their own k-mesh, these sums have 0.48 states per eV and atom at the Fermi level.", "The resistivity times λ is 16.5 × 10⁻¹⁶ Ω m² in the ab plane and 25.2 along c, with a harmonic mean of 18.7."]}, "run_times": {"this_property": ["r²SCAN single point with band energies, 6 runs (8 atoms, 720 k-points, spin-polarised): from 12 s (bands at 359 k-points) to 34 s (bands at 358 k-points) on 16 vCPUs, summing to 2.3 min.", "BoltzTraP2, band interpolation and Boltzmann transport, 3 runs (8 atoms, 12 bands): from 4 s (113 irreducible k-points) to 7 s (717 irreducible k-points) on 4 vCPUs (AMD EPYC), summing to 17 s.", "Together these used 38 vCPU-minutes."]}}